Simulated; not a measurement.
{"formula": "BaMn4O8", "space_group": "I4/m", "property": "magnetic moments under pressure", "method": {"name": "r²SCAN+U (U = 1.7 eV on Mn), from cells of slightly less and more volume with the shape and atoms relaxed, at 0 K", "program": "dft", "known_error": "In our tests of r²SCAN on three strongly magnetic metals, the net moment's fall with pressure was within 12% of the measured one in two of them, but three times too small in YFe₂, and in 29 crystals whose d ln m/d ln V was 1 or more, another meta-GGA found no magnetic order in half, and typically differed by a factor of two in the rest."}, "notes": ["The remaining notes are on the crystal's structure and ground state.", "r²SCAN+U can choose the wrong magnetic order, or give one to a crystal that really has none."], "caution": "The crystal's structure or ground state is in some doubt; see the notes after the results.", "values": {"log_moment_slope_with_log_volume": 0.45, "hydrostatic_bulk_modulus_GPa": 166}, "structure": {"cell": {"a": 9.622, "c": 3.11}, "sites": [["Ba", "2a", 0, 0, 0], ["Mn", "8h", 0.1516, 0.3361, 0], ["O", "8h", 0.0418, 0.6675, 0], ["O", "8h", 0.3055, 0.6507, 0]], "relaxed_in": "r²SCAN+U (U = 1.7 eV on Mn)", "starting_structure": "a calculated one from the Materials Project"}, "ground_state": {"method": "r²SCAN+U", "program": "dft", "energy_above_hull_meV_per_atom": 56, "magnetic_order": "ferromagnetic"}, "notes_on_the_results": {"notes": ["With 2% less and more volume (steps of 0.02 in ln V), and the shape and atoms relaxed, in the same magnetic order, the pressure changes by +3.48 and −3.17 GPa, which is a bulk modulus of 166 GPa. Each 1% of volume changes a by 0.37% and c by 0.26%.", "The integral of the spin density's size, which is 1.19 μB per atom, changes by −0.88% when squeezed and by +0.94% when stretched, so d ln m/d ln V is 0.45. The net moment doesn't change.", "The remaining notes are on the crystal's structure and ground state.", "The crystal's relaxation began in space group C2/m with 13 atoms in the primitive cell, and ended within 0.03 Å of the higher symmetry of space group I4/m.", "Another structure of this formula, one from the Materials Project in space group P-1, lies 23 meV per atom below the crystal.", "The crystal comes out as a metal with its U, which suits insulators: a U favours moments, and an order of charges or orbitals that would open a gap can be missed."]}, "run_times": {"this_property": ["r²SCAN+U relaxation in a fixed cell, 9 runs (13 atoms, 625 k-points, spin-polarised): from 28 s (1 step) to 59 s (5 steps) on 16 vCPUs (AMD EPYC), summing to 6.5 min."]}}